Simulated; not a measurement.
{"formula": "C18H17F3N2", "space_group": "P-1", "property": "orbital make-up of the electronic states", "method": {"name": "r²SCAN+rVV10, with Löwdin's projections of the states", "program": "our DFT code", "known_error": "In our tests on 61 crystals, our DFT code and VASP agreed within 0.05 eV on a centre and 1 point on a share nine times in ten, but another choice of orbitals often changes a share by 10 to 60% of itself, and typically moves a centre by 0.1 eV, or by 0.3 for an early metal's d and 0.7 for a metal's p."}, "notes": ["Our DFT code projects the states on free atoms' orbitals, made orthogonal by Löwdin's method, and our own script averages over energy, so counts and shares are approximate.", "A shell's centre is the mean energy of the middle 80% of its filled states, over all its element's atoms, and its marks are the means around their 10% and 90% points. Its count includes its share of the bonds, so a formally empty shell has one too.", "What a shell has below the lowest energy that is counted, as in the 2s bands of N, O and F, is left out, so its count can be short.", "Energies are from the valence-band top, and states are counted down to −12 eV. A shell may have gaps between its marks, so its centre is a mean and needn't be a level. Weight in a distant band can pull a mark far out, and the centre too.", "The shares of the highest filled and the lowest empty state are means over any states that are degenerate with them. Those within 0.3 eV can differ, since a flatter band nearby can outweigh that state.", "The rest of the states lies in shells that aren't named, such as most elements' outer s, or in no orbital, as between the atoms.", "The remaining notes are on the crystal's structure and ground state.", "In a crystal of molecules, the gap in r²SCAN+rVV10 was typically 35 to 45% narrower than by G₀W₀ in our tests."], "structure": {"cell": {"a": 8.657, "b": 9.314, "c": 11.24, "alpha": 84.14, "beta": 68.68, "gamma": 64.87}, "sites": [["C", "2i", 0.0245, 0.2796, 0.4175], ["C", "2i", 0.0592, 0.4587, 0.2492], ["C", "2i", 0.0313, 0.6314, 0.6782], ["C", "2i", 0.0393, 0.1625, 0.9238], ["C", "2i", 0.0445, 0.0721, 0.7178], ["C", "2i", 0.1139, 0.142, 0.0183], ["C", "2i", 0.1291, 0.0554, 0.8174], ["C", "2i", 0.1691, 0.282, 0.4429], ["C", "2i", 0.2036, 0.4616, 0.2747], ["C", "2i", 0.2574, 0.3746, 0.3717], ["C", "2i", 0.2327, 0.1863, 0.5461], ["C", "2i", 0.2788, 0.014, 0.0074], ["C", "2i", 0.296, 0.9285, 0.8061], ["C", "2i", 0.3584, 0.9061, 0.4037], ["C", "2i", 0.3706, 0.9071, 0.9005], ["C", "2i", 0.3679, 0.4287, 0.8575], ["C", "2i", 0.4331, 0.7567, 0.3351], ["C", "2i", 0.441, 0.2775, 0.7839], ["H", "2i", -0.0185, 0.475, 0.8273], ["H", "2i", -0.0007, 0.9779, 0.7225], ["H", "2i", 0.0441, 0.7934, 0.5289], ["H", "2i", 0.0753, 0.814, 0.2651], ["H", "2i", 0.043, 0.2265, 0.1004], ["H", "2i", 0.0913, 0.7392, 0.0659], ["H", "2i", 0.1447, 0.6342, 0.6964], ["H", "2i", 0.1846, 0.2637, 0.6307], ["H", "2i", 0.2767, 0.5295, 0.2172], ["H", "2i", 0.3363, -0.0024, 0.0816], ["H", "2i", 0.3697, 0.3774, 0.3917], ["H", "2i", 0.3663, 0.8444, 0.7235], ["H", "2i", 0.3824, 0.134, 0.5123], ["H", "2i", 0.3842, 0.669, 0.3843], ["H", "2i", 0.4032, 0.9971, 0.3563], ["H", "2i", 0.39, 0.1923, 0.8351], ["H", "2i", 0.4994, 0.8069, 0.891], ["N", "2i", 0.1703, 0.0613, 0.5878], ["N", "2i", 0.2398, 0.9269, 0.5198], ["F", "2i", 0.1847, 0.4861, 0.9199], ["F", "2i", 0.3998, 0.5453, 0.785], ["F", "2i", 0.4389, 0.4143, 0.9502]], "relaxed_in": "r²SCAN+rVV10", "starting_structure": "a measured one from the Crystallography Open Database"}, "values": {"filled_shells": {"C 2p": {"electrons_per_atom": 2.8, "centre_eV": -5.17, "lower_mark_eV": -9.7, "upper_mark_eV": -1.3}, "H 1s": {"electrons_per_atom": 0.7, "centre_eV": -6.01, "lower_mark_eV": -9.8, "upper_mark_eV": -3.2}, "N 2p": {"electrons_per_atom": 3.0, "centre_eV": -4.7, "lower_mark_eV": -9.1, "upper_mark_eV": -0.6}, "F 2p": {"electrons_per_atom": 5.1, "centre_eV": -6.47, "lower_mark_eV": -10.0, "upper_mark_eV": -4.7}}, "shares_within_0.3_eV_of_the_valence_band_top_percent": {"C 2p": 55, "N 2p": 37, "H 1s": 3, "F 2p": 2, "the rest": 2}, "shares_within_0.3_eV_of_the_conduction_band_bottom_percent": {"C 2p": 56, "N 2p": 36, "F 2p": 3, "H 1s": 2, "the rest": 4}, "shares_of_the_highest_filled_state_percent": {"C 2p": 55, "N 2p": 37, "H 1s": 3, "F 2p": 2, "the rest": 2}, "shares_of_the_lowest_empty_state_percent": {"C 2p": 54, "N 2p": 37, "F 2p": 3, "H 1s": 2, "the rest": 4}}, "ground_state": {"method": "r²SCAN+rVV10", "program": "our DFT code", "energy_above_hull_meV_per_atom": 277, "magnetic_order": "none"}, "notes_on_the_results": {"notes": ["The remaining notes are on the crystal's structure and ground state.", "Its volume ends 9% smaller than in the measured structure from which it began. The calculation leaves out thermal and zero-point expansion."]}, "run_times": {"this_property": ["Our DFT code, r²SCAN+rVV10 single point with density of states (80 atoms, 36 k-points, 336-point k-mesh for the density of states): 5.2 min on 16 vCPUs (AMD EPYC)."]}}